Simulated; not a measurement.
{"formula": "Y5ZrIr6", "space_group": "Immm", "property": "optical response and colour of a metal", "method": {"name": "r²SCAN", "program": "dft", "known_error": "In our tests on 21 metals, its reflectance near 633 nm missed the measured one by 4 percentage points in the median, but by 19 to 28 in copper, TiN and AuAl₂, and in an earlier test by 38 in VN."}, "notes": ["The spectrum is that of independent particles, without local fields or spin–orbit coupling. The free electrons' damping isn't calculated, but taken as 0.1 eV. The transitions between bands are smeared by 0.1 eV, and their lifetimes, which would smooth peaks and dips, are left out.", "A reflectance is a flat surface's at normal incidence, and the colour is that of its mirror reflection in daylight. They and ε are means over polarisations. The film is free-standing and has that mean ε, and the sunlight is AM1.5G. The sphere is far smaller than the wavelength, and a value for a range is a mean over photon energy. The dip is the lowest clear local minimum from 390 to 750 nm, and its place is only rough.", "The lowest plasmon is taken as the first energy at which ε₁ rises through zero with an ε₂ under 2, or under 5 if that zero is sharp. The strongest peak of energy loss can lie far higher. Over 8 eV ε₁ often grazes zero, so the plasmon can be many eV wide, and another zero could have counted. Its energy hasn't been tested against measurement."], "values": {"unscreened_plasma_energy_of_free_electrons_eV": 4.69, "least_unscreened_plasma_energy_over_polarisations_eV": 3.72, "polarisation_of_plasmon_and_onset": "along b", "lowest_plasmon_eV": 11.15, "interband_onset_eV": null, "reflectance_percent": {"450 nm": 34, "550 nm": 46, "633 nm": 59, "650 nm": 61}, "permittivity_at_633_nm": {"ε1": -6.7, "ε2": 12}, "dip_in_reflectance": {"wavelength_nm": 430, "reflectance_percent": 34}, "interband_ε2": {"0.5 eV": 73, "0.75 eV": 63, "1 eV": 42, "1.25 eV": 28, "1.5 eV": 18, "2 eV": 11, "3 eV": 8.9, "5 eV": 12}, "plasmonic_quality_−ε1/ε2_at_633_nm": 0.58, "colour_CIELAB": {"L*": 74, "a*": 8, "b*": 15, "C*": 17}, "sunlight_absorbed_by_an_opaque_piece_percent": 39, "daylight_through_a_10_nm_film_percent": 42, "width_of_hyperbolic_range_eV": 0.0, "absorption_of_a_small_sphere_in_water_um2_per_um3": {"400 to 700 nm": 21, "700 to 1350 nm": 4.9}, "mean_interband_ε2_from_800_to_2500_nm": 43}, "structure": {"cell": {"a": 4.722, "b": 7.035, "c": 14.141}, "sites": [["Y", "2a", 0, 0, 0], ["Y", "4i", 0, 0, 0.3302], ["Y", "4j", 0.5, 0, 0.1643], ["Zr", "2d", 0.5, 0, 0.5], ["Ir", "4h", 0, 0.231, 0.5], ["Ir", "8l", 0, 0.2595, 0.1609]], "relaxed_in": "r²SCAN", "starting_structure": "a guess, made by putting other elements into another crystal's structure, and relaxing or resizing it with learned potentials"}, "ground_state": {"method": "r²SCAN", "program": "dft", "energy_above_hull_meV_per_atom": 21, "magnetic_order": "none"}, "notes_on_the_results": {"notes": ["The free electrons' plasma energy is 4.69 eV (3.9 along a, 6.1 along b and 3.7 along c). The plasmon is given for light polarised along b, where the crystal conducts best. That polarisation's ε₁ first rises through zero at 2.43 eV, but with an ε₂ of 7.0 that is too damped to count as a plasmon. The lowest zero that is sharp, or has little loss, is the plasmon at 11.15 eV.", "Up to 8 eV, the mean ε₂ of the transitions between bands has a local peak of 15 at 4.4 eV. For light polarised along b, the ε₂ of the transitions between bands is already over 1 at 0.3 eV, the lowest energy that is looked at, so no onset is given. A clear window, in which it stays under 1 just above the plasmon, is looked for only where the plasmon lies under 5 eV.", "Between 0.5 and 5 eV, a small sphere of it in water absorbs with its most prominent peak at 2.30 eV, where its cross-section for each volume is 27 μm² per μm³ and ε is −2.1 + 7.3i for the polarisation that absorbs most. By 5 eV that cross-section has risen further, to 46. The sphere's plasmon needs ε₁ near −3.5 and a small ε₂.", "From 4.45 eV to 4.70 eV, ε₁ is negative for one polarisation and positive for another. But to count as hyperbolic it has to be larger in size than ε₂ in both, and no such range is 0.05 eV wide. Within that stretch it comes nearest at 4.53 eV, where ε is −1.1 + 15i along a, 1.1 + 15i along b and −0.35 + 14i along c."]}, "run_times": {"this_property": ["r²SCAN single point with independent-particle optics (12 atoms, 243 k-points, 216 bands, k·p interpolation between the k-points): 5.2 min on 4 vCPUs (Intel Xeon)."]}}